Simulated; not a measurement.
{"formula": "EuCoP2O7", "space_group": "P-1", "property": "magnetic ground state among collinear orders", "method": {"name": "r²SCAN+U (U = 2.3 eV on Co)", "program": "dft", "known_error": "On oxides and halides with a U in our tests, it told rightly whether a magnet has a net moment or is an antiferromagnet in 158 of 184, missed measured ordered moments by 0.3 μB on average, and gave an order to 10 of 11 that really have none. Its competing phases and elements may have used any of our builds. Put on one zero, their energies agreed within 0.13 meV per atom in nine of ten, but about one magnetic run in fifty ended in another state."}, "notes": ["The moments are spins alone, and a site's is that within a sphere whose radius is about 0.4 of its atom's shortest bond.", "A label such as O1 counts that element's sites, in the structure's order.", "r²SCAN can make the volume of a compound of divalent Eu 5% too small.", "r²SCAN puts europium's filled 4f states too high, so the real gap may be much wider than r²SCAN's."], "caution": "Some of these results are doubtful; see the notes after them.", "values": {"magnetic_order": "ferrimagnetic", "kind_of_order_is_decided_in_this_method": false, "net_moment_μB_per_formula_unit": 4.0, "magnetisation_T": 0.36, "site_moments_μB": {"Eu": 6.67, "Co": -2.51, "O1": -0.04}, "list_of_orders": [{"order": "spins opposed in none of the Co–Co pairs at 3.19 Å, all at 4.45 Å, none at 5.52 Å and all of the Co–Eu pairs at 3.63 Å", "energy_meV_per_magnetic_atom": -15.1}, {"order": "spins opposed in none of the Co–Co pairs at 3.19 Å, all at 4.45 Å, all at 5.52 Å and all of the Co–Eu pairs at 3.63 Å", "energy_meV_per_magnetic_atom": -14.8}, {"order": "the ground state's order (spins opposed in none of the Co–Co pairs at 3.19 Å, none at 4.45 Å, none at 5.52 Å and all of the Co–Eu pairs at 3.63 Å)", "energy_meV_per_magnetic_atom": -14.6}, {"order": "spins opposed in all of the Co–Co pairs at 3.19 Å, none at 4.45 Å, all at 5.52 Å and all of the Co–Eu pairs at 3.63 Å", "energy_meV_per_magnetic_atom": -13.2}, {"order": "parallel spins", "energy_meV_per_magnetic_atom": 0}]}, "structure": {"cell": {"a": 5.357, "b": 6.91, "c": 7.231, "alpha": 102.09, "beta": 91.19, "gamma": 96.9}, "sites": [["Eu", "2i", 0.2035, 0.2733, 0.4358], ["Co", "2i", 0.1835, 0.1357, 0.8952], ["P", "2i", 0.2923, 0.6737, 0.8951], ["P", "2i", 0.3128, 0.7724, 0.3054], ["O", "2i", 0.0983, 0.8226, 0.8903], ["O", "2i", 0.0987, 0.902, 0.3157], ["O", "2i", 0.2188, 0.4747, 0.7655], ["O", "2i", 0.2796, 0.6235, 0.1026], ["O", "2i", 0.2888, 0.6431, 0.4511], ["O", "2i", 0.4283, 0.1074, 0.6806], ["O", "2i", 0.4402, 0.2285, 0.1213]], "relaxed_in": "r²SCAN+U (U = 2.3 eV on Co)", "starting_structure": "a guess, made by putting other elements into another crystal's structure, and relaxing or resizing it with learned potentials"}, "ground_state": {"method": "r²SCAN+U", "program": "dft", "energy_above_hull_meV_per_atom": 15}, "notes_on_the_results": {"notes": ["By their coarse meshes of k-points, the list's energies can be several meV off.", "The lowest calculated mixture of competing phases rests on the fitted energy of Co, with which that metal's compounds are usually off by 0.1 eV for each of its atoms, and seldom by over 0.3. Alloys and other metal-rich compounds of Co are left out in r²SCAN+U, and one of them might lower the mixture.", "Going by its formulas, the lowest mixture of competing phases holds more trivalent Eu than the crystal does. r²SCAN binds that ion too weakly, and so puts the crystal too low against that mixture.", "The magnetic order is undecided, since the lowest states are too close to rank with confidence. One of them has opposed spins and no net moment, and the values are for another. Spins are parallel out to 3.18 Å, and opposed in all of the Co–Eu pairs at 3.64 Å and in all at 3.68 Å.", "No state is clearly lower than this one, of those found from 34 collinear starts. The list's distances and energies, per Eu or Co atom, are from rougher runs with fewer k-points, on the structure relaxed from parallel spins. With the two compared states relaxed and with the full k-points, this state lies 15.5 meV per Eu or Co atom below parallel spins. The list leaves out further states, from −14.5 up.", "The electrons with a U may settle in several states, and this is the lowest that a search found in this cell."]}}